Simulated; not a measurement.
{"formula": "BaZnMnF7", "space_group": "P2_1/c", "property": "refractive index and optical absorption", "method": {"name": "r²SCAN+U by independent particles, moved to HSE06's gap, without excitons, local fields, phonons or spin–orbit coupling", "program": "dft", "known_error": "We have no test on magnets, and in our tests on 54 other crystals with direct gaps over 1.2 eV, it missed the refractive index measured below the gap by 3% on average."}, "notes": ["The onsets share the error of HSE06's gap. In our tests on 44 magnetic insulators of 3d metals, HSE06 missed the measured gap, mostly an edge of absorption, by 0.7 eV on average, and was usually too wide.", "Coordinates of k are in the reciprocal axes of the conventional cell.", "The remaining notes are on the crystal's structure and ground state.", "In our tests on five chlorides and bromides, the gap in r²SCAN with a U was up to 1.5 eV too narrow. We have tested no fluoride, whose gap may be several eV too narrow.", "r²SCAN+U can choose the wrong magnetic order, or give one to a crystal that really has none."], "caution": "Some of these results are doubtful; see the notes after them.", "structure": {"cell": {"a": 5.715, "b": 9.846, "c": 9.446, "beta": 93.96}, "sites": [["Ba", "4e", 0.2293, 0.1863, 0.4985], ["Zn", "4e", 0.193, 0.5986, 0.3112], ["Mn", "4e", 0.3086, 0.6115, 0.6904], ["F", "4e", 0.0198, 0.7213, 0.7585], ["F", "4e", 0.1157, 0.5396, 0.1207], ["F", "4e", 0.1386, 0.0451, 0.1325], ["F", "4e", 0.239, 0.6886, 0.5116], ["F", "4e", 0.3685, 0.0606, 0.8797], ["F", "4e", 0.3893, 0.5405, 0.8643], ["F", "4e", 0.471, 0.7234, 0.2532]], "relaxed_in": "r²SCAN+U (U = 1.7 eV on Mn)", "starting_structure": "a calculated one from the Materials Project"}, "values": {"refractive_index_at_long_wavelengths": 1.56, "electronic_permittivity": 2.43, "refractive_index_at_589_nm": 1.57, "refractive_index_at_589_nm_by_polarisation": {"at 20° from a": 1.54, "along b": 1.58, "at 24° from c": 1.61}, "birefringence_at_long_wavelengths": 0.067, "birefringence_at_589_nm": 0.072, "abbe_number": 54, "onset_of_direct_absorption_at_1_per_μm_eV": 3.73, "onset_above_band_gap_eV": 0.11, "onset_of_direct_absorption_at_10_per_μm_eV": 6.42, "direct_absorption_at_589_nm_per_μm": 0, "efficiency_of_an_ideal_solar_cell_0.5_μm_thick_by_direct_absorption_percent": 0.5}, "ground_state": {"method": "r²SCAN+U", "program": "dft", "energy_above_hull_meV_per_atom": 7, "magnetic_order": "ferromagnetic", "kind_of_order_is_decided_in_this_method": false}, "notes_on_the_results": {"notes": ["Every transition is moved up by 1.82 eV, which makes the least direct gap 3.63 eV, as in HSE06. That is also its band gap, to within 0.02 eV.", "The transition across r²SCAN+U's least direct gap, at a point near k = (0.06, 0, 0.33), is forbidden or nearly so: its Kane energy 2|p|²/m is under 0.01 eV. No transition at that point up to 3.0 eV higher has a mean Kane energy of 1 eV.", "Some polarisation reaches 1 per μm at 3.69 eV, and at 3.90 eV all of them do, a spread of 0.21 eV. The first polarisation lies at 16° from a and the last at 29° from c, 81° apart.", "Up to 11 eV, the mean ε₂, smoothed by 0.1 eV, has peaks of 0.97 at 7.6 eV, 1.2 at 8.8 eV, 1.4 at 9.7 eV and 1.4 at 10.1 eV.", "The shift exceeds the gap that it corrects, so the strength of the absorption near the edge is uncertain. Where that absorption is strong, the index is uncertain too, even at long wavelengths. In a magnet one shift for all transitions is crude, and those within an ion's own shell, which colour many such crystals, are missing.", "The remaining notes are on the crystal's structure and ground state.", "The magnetic order is undecided, since the lowest states are too close to rank with confidence.", "The gap depends on the order: in r²SCAN+U and on the same k-points, another state, with opposed spins and no net moment, has a gap that is 0.09 eV wider."]}, "run_times": {"this_property": ["HSE06 single point with band energies (40 atoms, 16 k-points, bands at 6 k-points, spin-polarised): 2.3 min on 32 vCPUs (Intel Xeon).", "r²SCAN+U single point with independent-particle optics (40 atoms, 84 k-points, 336 bands, k·p interpolation between the k-points, spin-polarised): 3.3 min on 16 vCPUs (AMD EPYC).", "r²SCAN+U single point with independent-particle optics (40 atoms, 84 k-points, 1 k-point for the optics, 96 empty bands, spin-polarised): 2.5 min on 16 vCPUs (AMD EPYC).", "Together these used 2.7 vCPU-hours."]}}